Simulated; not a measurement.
{"formula": "CaCr3(P2O7)2", "space_group": "P2_1/c", "property": "band gap", "method": {"name": "HSE06, without phonons or spin–orbit coupling", "program": "dft", "known_error": "In our tests on 44 magnetic insulators of 3d metals, HSE06 missed the measured gap, mostly an edge of absorption, by 0.7 eV on average, and was usually too wide."}, "notes": ["Whether the gap is direct is judged in the zone of the magnetic cell, which is twice as large as the crystal's primitive cell and folds its bands.", "Excitations within a partly filled d shell can absorb light far below this gap.", "The remaining notes are on the crystal's structure and ground state.", "r²SCAN+U can choose the wrong magnetic order, or give one to a crystal that really has none."], "structure": {"cell": {"a": 7.407, "b": 7.716, "c": 9.605, "beta": 109.6}, "sites": [["Ca", "2a", 0, 0, 0], ["Cr", "2b", 0.5, 0, 0], ["Cr", "4e", 0.3167, 0.1349, 0.483], ["P", "4e", 0.0885, 0.0545, 0.697], ["P", "4e", 0.3829, 0.7116, 0.1945], ["O", "4e", 0.12, 0.5146, 0.8315], ["O", "4e", 0.1307, 0.1913, 0.5975], ["O", "4e", 0.1766, 0.6263, 0.1639], ["O", "4e", 0.1875, 0.0932, 0.8608], ["O", "4e", 0.3363, 0.6143, 0.616], ["O", "4e", 0.494, 0.5957, 0.1256], ["O", "4e", 0.4727, 0.7169, 0.3638]], "relaxed_in": "r²SCAN+U (U = 1 eV on Cr)", "starting_structure": "a calculated one from the Materials Project"}, "values": {"band_gap_eV": 3.63, "gap_type": "direct", "least_direct_gap_eV": 3.63, "sizes_of_the_largest_moments_within_atomic_spheres_μB": {"Cr": 3.21}}, "ground_state": {"method": "r²SCAN+U", "program": "dft", "energy_above_hull_meV_per_atom": 59, "band_gap_eV": 1.69, "magnetic_order": "antiferromagnetic"}, "run_times": {"this_property": ["HSE06 single point with band energies (88 atoms, 9 k-points, bands at 3 k-points, spin-polarised): 4.0 min on 32 vCPUs (AMD EPYC)."]}}